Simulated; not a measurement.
{"formula": "HfZrO4", "space_group": "P4/nbm", "property": "orbital make-up of the electronic states", "method": {"name": "r²SCAN, with Löwdin's projections of the states", "program": "our DFT code", "known_error": "In our tests on 61 crystals, our DFT code and VASP agreed within 0.05 eV on a centre and 1 point on a share nine times in ten, but another choice of orbitals often changes a share by 10 to 60% of itself, and typically moves a centre by 0.1 eV, or by 0.3 for an early metal's d and 0.7 for a metal's p."}, "notes": ["Our DFT code projects the states on free atoms' orbitals, made orthogonal by Löwdin's method, and our own script averages over energy, so counts and shares are approximate.", "A shell's centre is the mean energy of the middle 80% of its filled states, over all its element's atoms, and its marks are the means around their 10% and 90% points. Its count includes its share of the bonds, so a formally empty shell has one too.", "What a shell has below the lowest energy that is counted, as in the 2s bands of N, O and F, is left out, so its count can be short.", "Energies are from the valence-band top, and states are counted down to −12 eV. A shell may have gaps between its marks, so its centre is a mean and needn't be a level. Weight in a distant band can pull a mark far out, and the centre too.", "The shares of the highest filled and the lowest empty state are means over any states that are degenerate with them. Those within 0.3 eV can differ, since a flatter band nearby can outweigh that state.", "The rest of the states lies in shells that aren't named, such as most elements' outer s, or in no orbital, as between the atoms. Most metals' empty p shells aren't projected on, so their neighbours' counts and shares take in part of that weight.", "These states are calculated without spin–orbit coupling, which would split Hf 5d.", "The remaining notes are on the crystal's structure and ground state.", "The gap in r²SCAN is typically 20 to 30% too narrow, by our tests."], "caution": "The crystal's structure or ground state is in some doubt; see the notes after the results.", "values": {"filled_shells": {"Hf 5d": {"electrons_per_atom": 1.6, "centre_eV": -3.3, "lower_mark_eV": -4.6, "upper_mark_eV": -0.9}, "Zr 4d": {"electrons_per_atom": 1.7, "centre_eV": -3.15, "lower_mark_eV": -4.6, "upper_mark_eV": -0.9}, "O 2p": {"electrons_per_atom": 4.9, "centre_eV": -2.19, "lower_mark_eV": -4.3, "upper_mark_eV": -0.4}}, "shares_within_0.3_eV_of_the_valence_band_top_percent": {"O 2p": 95, "Hf 5d": 2, "Zr 4d": 1, "the rest": 2}, "shares_within_0.3_eV_of_the_conduction_band_bottom_percent": {"Zr 4d": 58, "O 2p": 18, "Hf 5d": 15, "the rest": 8}, "shares_of_the_highest_filled_state_percent": {"O 2p": 97, "Hf 5d": 1, "Zr 4d": 1, "the rest": 2}, "shares_of_the_lowest_empty_state_percent": {"Zr 4d": 57, "O 2p": 17, "Hf 5d": 16, "the rest": 10}}, "structure": {"origin_choice": 2, "cell": {"a": 5.111, "c": 5.081}, "sites": [["Hf", "2a", 0.25, 0.25, 0], ["Zr", "2d", 0.75, 0.25, 0.5], ["O", "8m", 0.0308, 0.9692, 0.243]], "relaxed_in": "r²SCAN", "starting_structure": "a calculated one from the Alexandria database"}, "ground_state": {"method": "r²SCAN", "program": "our DFT code", "energy_above_hull_meV_per_atom": 49, "magnetic_order": "none"}, "notes_on_the_results": {"notes": ["The remaining notes are on the crystal's structure and ground state.", "Another structure of this formula, one from the Materials Project in space group I4_1md, lies 11 meV per atom below the crystal."]}, "run_times": {"this_property": ["Our DFT code, r²SCAN single point with density of states (12 atoms, 5×5×5 k-mesh, 11×11×11 k-mesh for the density of states): 10 s on 16 vCPUs (AMD EPYC)."]}}